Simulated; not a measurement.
{"formula": "C15H15N5O3Zn", "space_group": "P-1", "property": "effective masses", "method": {"name": "r²SCAN+rVV10 without spin–orbit coupling or phonons, as the bare bands' conductivity masses, averaged over each edge's carriers at 300 K", "program": "The DFT code and BoltzTraP2 26.3.1"}, "notes": ["A carrier's mass is the harmonic mean over directions.", "The distance to the next band is the least at one k-point, among the states within 0.1 eV of the edge.", "A density-of-states mass gives the effective density of states at 300 K, and can lie under the conductivity mass where a band isn't parabolic.", "Values are capped at 50 mₑ. A heavier mass is only rough, and the interpolation's noise can make it far too light.", "Coordinates of k are in the reciprocal axes of the conventional cell.", "The remaining notes are on the crystal's structure and ground state.", "In a crystal of molecules, the gap in r²SCAN+rVV10 was typically 35 to 45% narrower than by G₀W₀ in our tests."], "structure": {"cell": {"a": 8.446, "b": 9.469, "c": 10.879, "alpha": 89.3, "beta": 63.16, "gamma": 82.52}, "sites": [["Zn", "2i", 0.2051, 0.1863, 0.1443], ["C", "2i", 0.0177, 0.9395, 0.1786], ["C", "2i", 0.0446, 0.4804, 0.1336], ["C", "2i", 0.1718, 0.6455, 0.7702], ["C", "2i", 0.1742, 0.9143, 0.0343], ["C", "2i", 0.1675, 0.1595, 0.43], ["C", "2i", 0.2484, 0.5067, 0.7594], ["C", "2i", 0.2829, 0.6437, 0.3308], ["C", "2i", 0.3003, 0.7537, 0.4073], ["C", "2i", 0.3734, 0.0494, 0.8664], ["C", "2i", 0.3808, 0.2641, 0.4362], ["C", "2i", 0.3921, 0.2706, 0.3069], ["C", "2i", 0.3822, 0.6295, 0.1893], ["C", "2i", 0.4174, 0.8487, 0.3375], ["C", "2i", 0.4829, 0.1595, 0.8074], ["C", "2i", 0.4983, 0.273, 0.8862], ["O", "2i", -0.0059, 0.955, 0.7475], ["O", "2i", 0.0914, 0.15, 0.7846], ["O", "2i", 0.4122, 0.2895, 0.0189], ["N", "2i", 0.0116, 0.3478, 0.1627], ["N", "2i", 0.1086, 0.4293, 0.8213], ["N", "2i", 0.2379, 0.1935, 0.5122], ["N", "2i", 0.2579, 0.2044, 0.3043], ["N", "2i", 0.2734, 0.0348, -0.0043], ["H", "2i", 0.0534, 0.1034, 0.4623], ["H", "2i", 0.1132, 0.3202, 0.8256], ["H", "2i", 0.1237, 0.8894, 0.9615], ["H", "2i", 0.1759, 0.5121, 0.0795], ["H", "2i", 0.1897, 0.1694, 0.6158], ["H", "2i", 0.2337, 0.7403, 0.7343], ["H", "2i", 0.1926, 0.5669, 0.3838], ["H", "2i", 0.2612, 0.8184, 0.0363], ["H", "2i", 0.2231, 0.7644, 0.5185], ["H", "2i", 0.3862, 0.4577, 0.7154], ["H", "2i", 0.3786, 0.9706, 0.7915], ["H", "2i", 0.3764, 0.5402, 0.1306], ["H", "2i", 0.4339, 0.9344, 0.3944], ["H", "2i", 0.4593, 0.303, 0.4804], ["H", "2i", 0.4839, 0.3176, 0.2162]], "relaxed_in": "r²SCAN+rVV10", "starting_structure": "a measured one from the Crystallography Open Database"}, "values": {"electron_mass_mₑ": 20, "electron_masses_by_direction_mₑ": {"at 10° from a": 9.3, "at 8° from [01−1]": 30, "at 12° from [1−1−1]": "over 50"}, "electron_density_of_states_mass_mₑ": 9.9, "effective_density_of_conduction_states_at_300_K_per_cm3": 7.9e+20, "conduction_bottom_at": "zone-boundary point k = (0, 0.5, −0.5)", "distance_to_the_next_conduction_band_eV": 0.06, "hole_mass_mₑ": 25, "hole_masses_by_direction_mₑ": {"at 11° from [01−1]": 14, "at 16° from the normal to the bc plane": 26, "at 15° from [011]": "over 50"}, "hole_density_of_states_mass_mₑ": 11, "effective_density_of_valence_states_at_300_K_per_cm3": 9.1e+20, "valence_top_at": "zone-boundary point k = (0.5, 0, 0.5)", "distance_to_the_next_valence_band_eV": 0.0}, "ground_state": {"method": "r²SCAN+rVV10", "program": "dft", "energy_above_hull_meV_per_atom": 181, "magnetic_order": "none"}, "notes_on_the_results": {"notes": ["Electrons, whose edge lies at the zone-boundary point k = (0, 0.5, −0.5): 9.34 mₑ at 10° from a, 30.3 at 8° from [01−1] and 150 at 12° from [1−1−1], with a harmonic mean of 20.5. Their density-of-states mass, with all bands and valleys, is 9.95 mₑ. At the edge's own wavevector, the next band lies 0.25 eV higher. Among the states within 0.1 eV of the edge, that vertical distance falls to about 0.06 eV.", "Holes, whose edge lies at the zone-boundary point k = (0.5, 0, 0.5): 13.8 mₑ at 11° from [01−1], 25.5 at 16° from the normal to the bc plane and 110 at 15° from [011], with a harmonic mean of 24.8. Their density-of-states mass, with all bands and valleys, is 10.9 mₑ. At the edge's own wavevector, the next band lies 0.11 eV lower. Among the states within 0.1 eV of the edge, that vertical distance falls to zero.", "The remaining notes are on the crystal's structure and ground state.", "Its volume ends 7% smaller than in the measured structure from which it began. The calculation leaves out thermal and zero-point expansion."], "on_the_method": {"known_error": "We have no test on crystals of molecules or on bands as narrow as its electrons' and holes', whose masses depend strongly on the functional, and whose real carriers often hop as small polarons."}}, "run_times": {"this_property": ["r²SCAN+rVV10 single point with band energies, 4 runs (78 atoms, 18 k-points): from 17 s (bands at 38 k-points) to 1.7 min (bands at 203 k-points) on 16 vCPUs, summing to 4.2 min.", "BoltzTraP2, band interpolation and Boltzmann transport (78 atoms, 4 bands, 201 irreducible k-points): 3 s on 4 vCPUs (AMD EPYC).", "Together these used 67 vCPU-minutes."]}}